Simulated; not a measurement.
{"film": "amorphous In–Zn oxide (In:Zn = 1:3)", "defect": "one F in place of an O", "series": "F atoms in place of O in amorphous In–Zn oxide (In:Zn = 1:3), from site to site", "method": "Plane-wave PAW DFT in our DFT code, at the one k-point (¼, ¼, ¼) and at the film's own fixed lattice. r²SCAN found the structures, with the middle of a smooth cutoff at 330 eV in the searches and then at 540 eV. HSE06, DD-PBE0 and HISS are single points at those structures, at 510 eV. DD-PBE0 has 1/ε∞ = 0.252 of exact exchange, by the film's calculated ε∞, and HISS is a double range-separated hybrid. An even number of electrons was relaxed without spin, and then tested for a lower magnetic state in r²SCAN, but not in the hybrids. \"HSE06, relaxed\" is no single point, but has each structure converged again in HSE06. At each charge DFT relaxed starting structures about the site. Where a first round of those gave a form of the wanted sort, with an even number of electrons, a learned potential proposed more. The lowest form of that sort was taken, which needn't be the lowest in the cell. Where hops were searched, it then settled, step by step, into any lower minimum that it reaches with its charge kept, either over less than 0.2 eV or, if that minimum is no hop away, by a way no higher than its lowest hop. The film wasn't annealed about it. At +1 it's the ion F⁻ at the chosen O's site, or within 2.5 Å of it. At −1, r²SCAN searched for a form that traps two further electrons on metals, of which one lies within 4.2 Å of that site or of the ion. Where there is none, or the level (+1/−1) lies over the conduction edge, it's a shallow donor as far as this search shows, and any such trap is at most metastable. Its starts had the ion at or beside its site, so that form and level are for an ion that has had no time to diffuse away. Parting into a neutral vacancy and a distant ion is often lower, and is estimated apart, where both were calculated. That adds the vacancy's formation energy to that of the added ion that is its cell's lowest in r²SCAN, with no interaction or barrier. Charge 0 wasn't searched, since all three traps of one electron that we tested gave it to the band in a larger cell. A formation energy has the Fermi level at the same method's conduction edge, counts F from ½F₂ and O from ½O₂ at rest, and has Kumagai and Oba's correction for a charge's images. A level (q/q′) is the Fermi level at which those charges' lowest forms tie. Unless they say otherwise, levels are counted from the same method's conduction edge in the perfect cell, with its atoms at rest, so a positive one is in the band. The valence edge is that cell's highest filled level, and a level under it means that the holes would rather be in the band. Two charges' forms may lie at different places, and what is calculated from both then includes the energy of that move. The edges are from a 2×2×2 mesh through Γ. Electrons that spread over more than a quarter of the atoms are the band's, and give no value. Atoms' charges and spins, lengths and harmonic wavenumbers are r²SCAN's, the last with all but the defect's own atoms held. A free energy adds the ideal gases, those atoms' modes and an O₂'s spin states, less the chosen O's three modes for each O of the film that those atoms include or replace, and no other change in the film's vibrations or edges. To see whether the glass itself had relaxed, each of r²SCAN's forms was undone and relaxed, which can miss a gain. A form one hop away wasn't, and may include one. It's the end of a hop that was recorded, and others may end lower. In, Ga and Zn count as bonded to O, F or N within 2.65, 2.35 and 2.5 Å, and to Cl within 0.35 more. Two anions are bonded within 2.1 Å, or 2.3 with Cl. A metal's count of O leaves out an added O₂. Its bond to O is broken or made if it passes that length by 0.15 Å on both sides. Coordinates are in Å from the middle of the defect's anions, or from the O that has most of a lone hole, as are a form's distances to the chosen site and to other forms. The film's change leaves out any atom that is added or taken out, with its bonds.", "film's_making": "The film is modelled by 7 cubic, periodic and stoichiometric cells of 153 atoms, with no surface and no hydrogen of their own. A learned potential cooled each from a melt, at 30 K/ps from 1,900 to 700 K, at no pressure. Most compositions were cooled more slowly, but those like this one then tend to crystallise. 3 more of this film's cells were dropped for beginning to crystallise. r²SCAN relaxed the cells to zero pressure, though a cube keeps a shear stress of about 1 GPa, and aged them: it put a vacancy (neutral, and +2) or a proton at each O, or a hydride beside each metal atom, relaxed, undid that and relaxed again, and kept any form that was over 0.04 eV lower with no O–O or metal–metal bond. A wider search can still find lower ones. A sputtered or ALD film isn't made so, and its structure may differ.", "known_errors": "At 30 sites of ten such defects in three compositions, r²SCAN's search was repeated with up to twice the starts and other random shakes. Of their 55 forms, 51 kept their energy within 0.05 eV. The other four differed by 0.3 to 0.5 eV (20 to 35% of r²SCAN's mean gap), two each way, so a search can miss a lower form. The two that fell were among the five traps beside F or Cl, so the level (+1/−1) may well be too high, there by 0.15 eV. In cells four times as large, relaxed again in r²SCAN at the lower cutoff and with no new search, 55 formation energies moved by 0.13 eV, and 39 levels by 0.12 (root mean squares; both about 9% of that gap). Those of charged added O, of two holes and of two trapped electrons moved by up to 0.5. At the same structures, 16 r²SCAN levels differed in VASP by 0.04 eV, and 47 formation energies by 0.08 (root mean squares; 3 and 6% of that gap). From each method's conduction edge, 27 two-electron levels of added O, and of N, F or Cl in an O's place, lay on average 0.60 eV higher in r²SCAN than in the RPA with G₀W₀'s edge, and 0.42 higher in HSE06 (20 and 14% of G₀W₀'s gap). DD-PBE0's and HISS's differed from the RPA's by 2 and 4% of it (root mean squares).", "lab_check": "No energy or level of this defect in an amorphous film was compared with a measurement, so those and their trends with composition are unchecked. In crystals, the enthalpies of making ZnF₂ and GaF₃ from their metals' oxides and F₂, with O₂ given off, were compared with measured ones, at 298 K and with r²SCAN's harmonic modes. HSE06's were 2.5% off (0.05 eV for each F; a root mean square), within our bar of 0.2 eV, r²SCAN's and DD-PBE0's 3%, and HISS's 6%. In crystalline In₂O₃ and ZnO, r²SCAN's search found no form that traps further electrons. That agrees with measured films of In₂O₃ and (Mg,Zn)O, in which F is a shallow donor, though most of their F gives no carrier. HSE06's gap of amorphous InGaZnO₄ is 21% under measured ones, and DD-PBE0's and HISS's are 8 to 9% over.", "cell": {"atoms": "In18 Zn54 O81", "side_Å": 12.36, "film's_density_g/cm³": 6.03}, "site": "cell 4, site 100 (InZn3), an O that was chosen at random, apart from its cell's others", "that_O_in_the_perfect_film": {"its_metals_(and_how_many_O_each_has)": "Zn at 1.97 Å (4 O), Zn at 1.99 Å (4 O), Zn at 2.06 Å (5 O), In at 2.22 Å (6 O)", "Bader_charge_e": -1.27, "electron's_potential_energy_over_the_mean_at_O_eV": -0.15, "atoms_within_3.5_Å_of_it_xyz": "O 0.00 0.00 0.00; Zn -1.91 -0.15 0.47; Zn 0.48 -1.93 -0.04; Zn 1.38 1.40 0.61; In 0.50 0.36 -2.13; O 1.71 -1.40 -1.64; O 2.06 1.71 -1.40; O 0.77 1.43 2.60; O -2.48 1.71 0.79; O -1.26 1.83 -2.21; Zn -1.18 1.91 2.30; O -3.00 -0.60 -1.13; O -0.17 -1.72 2.78; O -0.83 -3.15 -0.78"}, "cell's_gap_eV": {"r²SCAN": 1.01, "HSE06": 2.14, "DD-PBE0": 2.85, "HISS": 3.04, "HSE06, relaxed": 2.18}, "calculated_static_permittivity_in_the_correction": 13.3, "charges": [{"charge": "+1", "starting_structures": "25", "it_is": "a fluoride ion", "its_anions": [{"atom": "F", "its_metals_(and_how_many_O_each_has)": "Zn at 2.04 Å (3 O), Zn at 2.08 Å (3 O), In at 2.39 Å (5 O)", "Bader_charge_e": -0.8}], "from_the_chosen_site_Å": 0.26, "film's_change": {"furthest_move": "Zn by 0.31 Å"}, "atoms_within_3.5_Å_xyz": "F 0.00 0.00 0.00; Zn -1.96 -0.05 0.57; Zn 0.68 -1.97 -0.10; In 0.75 0.53 -2.21; Zn 1.81 1.75 0.69; O 1.85 -1.23 -1.57; O -2.26 1.86 0.78; O -0.99 1.95 -2.17; O 2.18 1.81 -1.23; O -2.83 -0.49 -1.13; O 0.99 1.58 2.49; O 0.03 -1.53 2.71; Zn -0.96 2.07 2.28; O -0.68 -3.05 -0.82; O -2.60 -1.75 1.36; Zn -2.07 0.32 -2.78", "its_own_atoms'_wavenumbers_cm⁻¹": [341, 236, 183], "formation_energy_eV": {"r²SCAN": -1.2, "HSE06": -1.02, "DD-PBE0": -0.71, "HISS": -0.72, "HSE06, relaxed": -1.0}, "of_which_the_images'_correction_in_r²SCAN_eV": 0.12, "to_add_for_a_free_energy_eV": {"against": "1 bar of F₂ and 0.2 bar of O₂", "100 °C": -0.07, "250 °C": -0.1, "400 °C": -0.13}}, {"charge": "−1", "starting_structures": "44, of which 34 shared their charge with a band, or had no bond to hold it", "it_is": "a fluoride ion, with two electrons trapped near it", "its_anions": [{"atom": "F", "its_metals_(and_how_many_O_each_has)": "Zn at 2.05 Å (3 O), Zn at 2.11 Å (3 O), In at 2.40 Å (5 O)", "Bader_charge_e": -0.81}], "trapped_electrons": {"of_the_highest_filled_level": "In with 4 O has 17% (and gains 0.68 e), Zn with 3 O has 13% (and gains 0.36 e)", "closest_of_those_metals": "In–Zn at 2.92 Å, against 3.74 in the perfect film"}, "from_the_chosen_site_Å": 0.3, "film's_change": {"furthest_move": "O by 3.01 Å", "move_over_0.5_Å": "2 O, 1 Zn and 1 In", "bonds_broken": "1 In–O and 2 Zn–O", "bonds_made": "3 Zn–O"}, "atoms_within_3.5_Å_xyz": "F 0.00 0.00 0.00; Zn 0.68 -1.92 -0.14; Zn -1.96 -0.17 0.75; In 0.75 0.57 -2.21; Zn 1.81 1.86 0.64; O 1.87 -1.17 -1.61; O -2.75 -0.45 -0.99; O -0.89 1.99 -2.10; O 0.02 -1.50 2.69; O 0.94 1.71 2.40; O 2.21 1.88 -1.28; O -0.65 -3.00 -0.91; Zn -0.96 2.42 2.04; O -2.19 0.27 2.58; Zn -2.10 0.44 -2.69", "its_own_atoms'_wavenumbers_cm⁻¹": [317, 236, 182], "trapped_electrons'_Kohn–Sham_level_from_the_conduction_edge_eV": {"r²SCAN": -0.25, "HSE06": -0.88, "DD-PBE0": -1.55, "HISS": -1.41, "HSE06, relaxed": -0.93}, "formation_energy_eV": {"r²SCAN": 2.8, "HSE06": 2.63, "DD-PBE0": 2.33, "HISS": 2.51, "HSE06, relaxed": 2.58}, "of_which_the_images'_correction_in_r²SCAN_eV": 0.08, "to_add_for_a_free_energy_eV": {"against": "1 bar of F₂ and 0.2 bar of O₂", "100 °C": -0.08}}], "between_the_charges'_forms_in_r²SCAN_Å": {"+1 and −1": 0.1}, "levels_from_the_conduction_edge_eV": {"(+1/−1)": {"r²SCAN": 2.0, "HSE06": 1.83, "DD-PBE0": 1.52, "HISS": 1.62, "HSE06, relaxed": 1.79}}, "stablest_of_these_charges_at_the_conduction_edge,_before_any_hop": {"r²SCAN": "+1", "HSE06": "+1", "DD-PBE0": "+1", "HISS": "+1", "HSE06, relaxed": "+1"}, "those_methods_agree_on_it": true, "formation_energy_of_this_site's_bare_vacancy,_before_any_settling_elsewhere,_by_charge_eV": {"+2": {"r²SCAN": 3.22, "HSE06": 3.37, "DD-PBE0": 4.01, "HISS": 4.41, "HSE06, relaxed": 3.42}, "0": {"r²SCAN": 4.05, "HSE06": 3.85, "DD-PBE0": 3.87, "HISS": 4.3, "HSE06, relaxed": 3.84}}, "energy_of_filling_it_from_½F₂,_with_electrons_at_the_conduction_edge_eV": {"from charge 0 to +1": {"r²SCAN": -5.25, "HSE06": -4.87, "DD-PBE0": -4.58, "HISS": -5.02, "HSE06, relaxed": -4.84}, "from charge +2 to +1": {"r²SCAN": -4.42, "HSE06": -4.39, "DD-PBE0": -4.73, "HISS": -5.14, "HSE06, relaxed": -4.42}}, "if_it_parts_into_that_vacancy_and_a_distant_ion": {"added_ions_compared_in_this_cell": 2, "formation_energy_of_the_lowest_at_−1_eV": {"r²SCAN": -2.93, "HSE06": -2.88, "DD-PBE0": -3.21, "HISS": -3.51, "HSE06, relaxed": -2.9}, "its_sum_with_the_neutral_vacancy's_eV": {"r²SCAN": 1.12, "HSE06": 0.96, "DD-PBE0": 0.66, "HISS": 0.79, "HSE06, relaxed": 0.94}, "that_sum_over_the_searched_form_at_−1_eV": {"r²SCAN": -1.69, "HSE06": -1.66, "DD-PBE0": -1.66, "HISS": -1.72, "HSE06, relaxed": -1.65}, "level_(+1/−1)_with_that_sum,_from_the_conduction_edge_eV": {"r²SCAN": 1.16, "HSE06": 0.99, "DD-PBE0": 0.69, "HISS": 0.76, "HSE06, relaxed": 0.97}, "note": "The bare vacancy is shallow in r²SCAN, so the band may take its electrons."}, "notes": ["At charge −1, in r²SCAN, the highest filled level lies over the conduction edge or within 0.3 eV of it, so in a larger cell the band may take its electrons.", "In r²SCAN, HSE06, DD-PBE0, HISS and relaxed HSE06 it's a shallow donor here, unless the ion can leave its site behind, and this form at −1 is at most metastable."], "note_on_the_runs": "A run of rough relaxations has up to four, with the time of all and the steps of the longest.", "run_times": ["rough r²SCAN relaxations of a search, in our DFT code, 29 runs (153 atoms): 84 to 2,573 s each on 4 vCPUs (AMD EPYC, Intel Xeon).", "relaxations with a learned potential, and not DFT (153 atoms): 6 s on one shared H100.", "r²SCAN relaxation and single point, in our DFT code, 2 runs (153 atoms): 134 to 174 s each on 8 vCPUs (AMD EPYC).", "single points in HSE06, DD-PBE0, HISS, with the search for lower states, in our DFT code, 2 runs (153 atoms): 41 to 59 s each on one H100.", "HSE06 relaxation and single point, in our DFT code, 2 runs (153 atoms): 28 to 34 s each on one H100.", "r²SCAN force constants by finite differences, in our DFT code, 3 runs (153 atoms): 129 to 325 s each on 8 vCPUs (AMD EPYC, Intel Xeon).", "the molecule F₂ in each method, with its modes, in our DFT code (2 atoms): 129 s on 8 vCPUs (AMD EPYC).", "the molecule O₂ in each method, in our DFT code (2 atoms): 72 s on one H200.", "rough r²SCAN relaxations of a search, in our DFT code (153 atoms): 7 s on one H200.", "r²SCAN relaxation and single point, in our DFT code (153 atoms): 16 s on one H200.", "single points in HSE06, DD-PBE0, HISS, with the search for lower states, in our DFT code (153 atoms): 40 s on one H200.", "HSE06 relaxation and single point, in our DFT code (153 atoms): 24 s on one H200.", "single points in r²SCAN, HSE06, DD-PBE0, HISS, with the search for lower states, in our DFT code (153 atoms): 109 s on one H200.", "single points in HSE06, with the search for lower states, in our DFT code (153 atoms): 31 s on one H200."]}